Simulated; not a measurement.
{"formula": "Ba2NiMoO6", "space_group": "Fm-3m", "property": "a calculation that gave no result", "of": {"calculation": "a search for hops corrected in HSE06", "settings": {"ion": "O", "by": "interstitial", "charge": 0, "directions": 1}}, "method": {"name": "a search for hops corrected in HSE06, for the crystal as relaxed in r²SCAN+U (U = 2.4 eV on Ni and 2.7 eV on Mo)", "program": "dft"}, "notes": ["The remaining notes are on the crystal's structure and ground state.", "In our tests on oxides of divalent Mn or Ni, the gap in r²SCAN with a U was mostly too narrow, by up to 1.8 eV.", "r²SCAN+U can choose the wrong magnetic order, or give one to a crystal that really has none."], "structure": {"cell": {"a": 8.068}, "sites": [["Ba", "8c", 0.25, 0.25, 0.25], ["Ni", "4a", 0, 0, 0], ["Mo", "4b", 0.5, 0.5, 0.5], ["O", "24e", 0.2613, 0, 0]], "relaxed_in": "r²SCAN+U (U = 2.4 eV on Ni and 2.7 eV on Mo)", "starting_structure": "a measured one from the Crystallography Open Database"}, "ground_state": {"method": "r²SCAN+U", "program": "dft", "energy_above_hull_meV_per_atom": 0, "magnetic_order": "antiferromagnetic"}, "notes_on_the_results": {"notes": ["No barrier is given for interstitial O in a neutral cell, since one candidate hop's saddle wasn't reached or wasn't sought, and the learned potential's rough energy halfway along it, 0.01 eV in this supercell, leaves open that this hop gives a lower path, once 0.32 eV is allowed for that energy's error. The search ran in the learned potential PET-OMat, in a supercell of 80 atoms that repeats every 11.4 Å, with the crystal's lattice held. The supercell is neutral, but its interstitial may pass charge to the crystal's bands, and a real one may be charged. The lattice is r²SCAN+U's, and HSE06's own could give another barrier. r²SCAN+U by the DFT code ran first, and put the saddle that seems to limit the path at 1.10 eV above one form of the interstitial, which needn't be the lowest in r²SCAN+U, with no correction for the cell's size. That isn't HSE06's value. r²SCAN+U's forces were already small for the interstitial, which it left as the potential had relaxed it. As the potential relaxes it in this supercell, without DFT, the interstitial can rest in several forms. Form A is at (0.00, 0.08, 0.30), with 1 Mo at 1.99 Å and 1 O at 1.43 Å. Form B, which is as low, is at (0.00, 0.30, 0.44), with 1 Ni at 1.90 Å and 1 O at 1.43 Å. In HSE06, form A is the lowest, and form B is 0.01 eV higher. Energies are counted from the interstitial's lowest form, and the potential's values, in the same supercell, are in brackets. Those values, all of the potential's other figures below and the lengths of the hops come from structures that the potential relaxed and DFT didn't. The interstitial's hops calculated in HSE06 are one from form A to form B, of 2.80 Å, with its saddle at 0.91 eV (0.60); one from form A to form B, of 2.62 Å, at 0.95 eV (0.61); one from form A to form B, of 3.08 Å, at 0.95 eV (0.61); another from form A to form B, of 2.62 Å, at 0.95 eV (0.61); one from form A to form A, of 2.78 Å, at 1.37 eV (0.96); one from form A to form A, of 3.26 Å, at 1.45 eV (0.97); another from form A to form A, of 3.26 Å, at 1.45 eV (0.97); another from form A to form B, of 3.08 Å, at 1.52 eV (0.97); one from form A to form B, of 2.27 Å along ⟨110⟩, at 1.52 eV (0.97); another from form A to form A, of 3.26 Å, at 1.52 eV (0.97). The potential's own energies, on structures that it relaxed and DFT didn't, give 0.96 eV in this supercell. Taken as they stand, DFT's give a path in all three directions at 1.37 eV. That figure is at best an upper limit, and doesn't count as a value. As the potential relaxes it, form B has equivalent places 0.7 Å apart, which the search counts as one. No saddle was sought for the step between them, so if the path needs that step, the barrier may be higher. For such a defect a potential can be much farther from DFT than for a simple ion in a salt. In the supercell the potential has 0.96 eV for the saddle that limits its own easiest path, and on the same structures, with no atom moved, a second potential, MACE-MPA-0, has 1.02 eV."]}, "run_times": {"this_calculation": ["PBEsol+U single point (20 atoms, 16 k-points, spin-polarised): 4 s on 4 vCPUs (AMD EPYC 9R45).", "HSE06 single point, 36 runs (spin-polarised): from 19 s (20 atoms, 16 k-points) to 6.7 min (81 atoms, 1 k-point) on 16 vCPUs, summing to 82 min.", "r²SCAN+U single point, 25 runs (spin-polarised): from 8 s (20 atoms, 16 k-points) to 1.8 min (81 atoms, 1 k-point) on 4 vCPUs, summing to 28 min.", "The learned potential PET-OMat, relaxations and nudged elastic bands for an interstitial's hops, then single points of the smaller cell in MACE-MPA-0 (81 atoms, at least 21 paths, minima and saddles relaxed again with 321 atoms): 4.0 h on 16 vCPUs (AMD EPYC).", "The learned potential PET-OMat, finite-difference Hessian to precondition DFT's steps, 12 runs (81 atoms): 40 to 81 s each on 4 vCPUs, summing to 12 min.", "Together these used 88 vCPU-hours."]}}